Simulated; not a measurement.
{"formula": "AgGeBO4", "space_group": "I-4", "property": "band gap", "method": {"name": "HSE06, without phonons or spin–orbit coupling, but for the values that name the coupling", "program": "dft", "known_error": "In our tests on 80 compounds of Cu or Ag, HSE06 missed the measured gap by 0.35 eV on average, and was usually too narrow."}, "notes": ["HSE06's band edges were sought on its k-mesh, at points where the ground state's bands lie at or near their edges, and where its own levels pointed to a narrower gap. So a place that symmetry doesn't fix is usually taken from those bands, and is only rough.", "Coordinates of k are in the reciprocal axes of the conventional cell."], "values": {"band_gap_eV": 3.62, "gap_type": "indirect", "valence_top_at": "near k = (0.14, 0.64, 0)", "conduction_bottom_at": "Γ", "least_direct_gap_eV": 4.15, "least_direct_gap_at": "Γ", "band_gap_with_spin_orbit_eV": 3.55}, "structure": {"cell": {"a": 4.872, "c": 7.034}, "sites": [["Ag", "2a", 0, 0, 0], ["Ge", "2b", 0, 0, 0.5], ["B", "2c", 0, 0.5, 0.25], ["O", "8g", 0.1214, 0.2767, 0.3646]], "relaxed_in": "r²SCAN", "starting_structure": "a calculated one from the Open Quantum Materials Database"}, "ground_state": {"method": "r²SCAN", "program": "dft", "energy_above_hull_meV_per_atom": 47, "band_gap_eV": 2.27, "magnetic_order": "none"}, "notes_on_the_results": {"notes": ["The gap with spin–orbit coupling is HSE06's, less the 0.07 eV that the coupling takes from the gap in r²SCAN on this structure."]}, "run_times": {"this_property": ["HSE06 single point with band energies (7 atoms, 5×5×5 k-mesh, bands at 6 k-points): 19 s on 16 vCPUs (AMD EPYC).", "r²SCAN+SOC single point with band energies (7 atoms, 5×5×5 k-mesh, with a search for the band edges over many further k-points): 12 s on 16 vCPUs (AMD EPYC).", "Together these used 8.3 vCPU-minutes.", "Of these, the runs added for a study of the band edges with spin–orbit coupling (methods run: r²SCAN+SOC) used 3.2 vCPU-minutes.", "A calculation may also rest on runs that weren't added for it."]}}